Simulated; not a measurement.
{"formula": "Hf3Zr3FeAl2", "space_group": "P-62m", "property": "Bader charges", "method": {"name": "r²SCAN, with Bader's analysis of the density", "program": "our DFT code", "known_error": "In our tests on over 100 crystals, our DFT code's and VASP's mean charges of an element differed by 0.01 e in the median, and by about 0.3 e at most, in perchlorates, where our DFT code's match a calculation with all the electrons."}, "notes": ["A Bader charge is not an oxidation state: in a salt it's usually smaller, and in an alloy it also counts how the atoms share the space.", "Our own script averages the atoms' charges, and gives any maximum of the density on a bond between two like atoms of a non-metal or metalloid to those atoms.", "Electrons between the atoms, as in an electride, count as an atom's unless the density has a maximum there.", "The values leave out spin–orbit coupling.", "The remaining notes are on the crystal's structure and ground state.", "r²SCAN puts the magnetic metals Cr, Fe and Co too low in energy beside many of their compounds, so one that has been made can seem unstable, most of all where that element is among its competing phases.", "r²SCAN can give a metal moments that are too large, or that the real one lacks, and can choose the wrong order."], "structure": {"cell": {"a": 7.917, "c": 3.288}, "sites": [["Hf", "3f", 0.3944, 0, 0], ["Zr", "3g", 0.7466, 0, 0.5], ["Fe", "1a", 0, 0, 0], ["Al", "2d", "1/3", "2/3", 0.5]], "relaxed_in": "r²SCAN", "starting_structure": "a calculated one from the Open Quantum Materials Database"}, "values": {"mean_charges_e": {"Hf": 0.66, "Zr": 0.91, "Fe": -1.98, "Al": -1.37}, "mean_basin_volumes_Å3": {"Hf": 19.6, "Zr": 17.2, "Fe": 20.8, "Al": 23.6}}, "ground_state": {"method": "r²SCAN", "program": "our DFT code", "energy_above_hull_meV_per_atom": 65, "magnetic_order": "antiferromagnetic"}, "run_times": {"this_property": ["Our DFT code, r²SCAN single point with Bader charges (18 atoms, 360 k-points, spin-polarised): 6.5 min on 16 vCPUs (Intel Xeon)."]}}